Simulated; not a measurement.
{"formula": "Zr2PtZn16", "space_group": "R3m", "property": "Bader charges", "method": {"name": "r²SCAN, with Bader's analysis of the density", "program": "our DFT code", "known_error": "In our tests on over 100 crystals, our DFT code's and VASP's mean charges of an element differed by 0.01 e in the median, and by about 0.3 e at most, in perchlorates, where our DFT code's match a calculation with all the electrons."}, "notes": ["Sites are numbered by element in the order of the structure's list, and are given only where an element's atoms differ by 0.05 e or more.", "A Bader charge is not an oxidation state: in a salt it's usually smaller, and in an alloy it also counts how the atoms share the space.", "Our own script averages the atoms' charges, and gives any maximum of the density on a bond between two like atoms of a non-metal or metalloid to those atoms.", "Electrons between the atoms, as in an electride, count as an atom's unless the density has a maximum there.", "The values leave out spin–orbit coupling."], "values": {"mean_charges_e": {"Zr": 1.49, "Pt": -1.22, "Zn": -0.11}, "charges_of_unlike_sites_e": {"Zr1": 1.46, "Zr2": 1.53, "Zn1": 0.01, "Zn2": -0.09, "Zn3": -0.03, "Zn4": -0.21, "Zn5": -0.13}, "mean_basin_volumes_Å3": {"Zr": 16.5, "Pt": 21.0, "Zn": 14.1}}, "structure": {"cell": {"a": 8.703, "c": 12.784}, "sites": [["Zr", "3a", 0, 0, 0.0022], ["Zr", "3a", 0, 0, 0.3333], ["Pt", "3a", 0, 0, 0.5646], ["Zn", "3a", 0, 0, 0.7701], ["Zn", "9b", 0.1627, 0.8373, 0.15], ["Zn", "9b", 0.1669, 0.8331, 0.4998], ["Zn", "9b", 0.1738, 0.8262, 0.8494], ["Zn", "18c", 0.0363, 0.3691, 0.3321]], "relaxed_in": "r²SCAN", "starting_structure": "a calculated one from the Alexandria database"}, "ground_state": {"method": "r²SCAN", "program": "our DFT code", "energy_above_hull_meV_per_atom": 10, "magnetic_order": "none"}, "run_times": {"this_property": ["Our DFT code, r²SCAN single point with Bader charges (19 atoms, 400 k-points): 37 s on 16 vCPUs (Intel Xeon)."]}}